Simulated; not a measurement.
{"formula": "TlMnZrTe3", "space_group": "Cmcm", "property": "magnetic ground state among collinear orders", "method": {"name": "r²SCAN+rVV10", "program": "dft", "known_error": "On metals of V to Ni other than oxides and halides in our tests, it told rightly whether a magnet has a net moment or is an antiferromagnet in 82 of 96, made strong magnets' net moments 14% too large on average, and gave moments to 13 of 22 that have no magnetic order. Its competing phases and elements may have used any of our builds. Put on one zero, their energies agreed within 0.13 meV per atom in nine of ten, but about one magnetic run in fifty ended in another state."}, "notes": ["The moments are spins alone, and a site's is that within a sphere whose radius is about 0.4 of its atom's shortest bond.", "A label such as Te1 counts that element's sites, in the structure's order.", "The values with spin–orbit coupling rest on a further run, with no atom moved and the spins started along c. All the others leave it out.", "r²SCAN+rVV10 can give a metal moments that are too large, or that the real one lacks, and can choose the wrong order."], "caution": "Some of these results are doubtful; see the notes after them.", "values": {"magnetic_order": "ferrimagnetic", "kind_of_order_is_decided_in_this_method": false, "net_moment_μB_per_formula_unit": 4.0, "magnetisation_T": 0.27, "site_moments_μB": {"Mn": 4.07, "Zr": -0.33, "Te1": 0.04}, "spin_polarisation_at_fermi_level_percent": -100, "whole_band_gap_of_the_insulating_spin_eV": 0.44, "with_spin_orbit": {"sizes_of_spin_moments_μB": {"Mn": 4.07, "Zr": 0.34}, "net_spin_moment_μB_per_formula_unit": 4.0}, "without_it_on_the_same_k_points": {"sizes_of_spin_moments_μB": {"Mn": 4.07, "Zr": 0.34}, "net_spin_moment_μB_per_formula_unit": 4.0}, "list_of_orders": [{"order": "parallel spins on Mn with Zr opposed", "energy_meV_per_magnetic_atom": 0}, {"order": "spins opposed in none of the Mn–Mn pairs at 4.14 Å, none at 5.63 Å and all at 7.91 Å", "energy_meV_per_magnetic_atom": 2.5}, {"order": "spins opposed in all of the Mn–Mn pairs at 4.14 Å, all at 5.63 Å and half at 7.91 Å", "energy_meV_per_magnetic_atom": 41}, {"order": "spins opposed in none of the Mn–Mn pairs at 4.14 Å, half at 5.63 Å and none at 7.91 Å", "energy_meV_per_magnetic_atom": 61}]}, "structure": {"cell": {"a": 4.14, "b": 15.256, "c": 10.962}, "sites": [["Tl", "4c", 0, 0.2454, 0.25], ["Mn", "4c", 0, 0.5418, 0.25], ["Zr", "4a", 0, 0, 0], ["Te", "4c", 0, 0.928, 0.25], ["Te", "8f", 0, 0.3649, 0.5442]], "relaxed_in": "r²SCAN+rVV10", "starting_structure": "a calculated one from the Alexandria database"}, "ground_state": {"method": "r²SCAN+rVV10", "program": "dft", "energy_above_hull_meV_per_atom": 8}, "notes_on_the_results": {"notes": ["By their coarse meshes of k-points, the list's energies can be several meV off.", "The polarisation is averaged over about 0.1 eV, and is negative since it favours the minority spin.", "The magnetic order is undecided, since the lowest states are too close to rank with confidence. One of them has opposed spins and no net moment, and the values are for another.", "This is the lowest state found from 11 collinear starts. The list's distances and energies, per Mn, are from rougher runs with fewer k-points, on the structure relaxed from parallel spins. With the two compared states relaxed and with the full k-points, the best other state whose large spins aren't parallel lies 3.7 meV per Mn higher. The list leaves out further states, from +61 up.", "It is a half-metal, with its gap in the majority spin."]}}